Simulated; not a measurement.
{"formula": "Zr2PdAs2", "space_group": "P6_3/mmc", "property": "optical response and colour of a metal", "method": {"name": "r²SCAN", "program": "dft", "known_error": "In our tests on 21 metals, its reflectance near 633 nm missed the measured one by 4 percentage points in the median, but by 19 to 28 in copper, TiN and AuAl₂, and in an earlier test by 38 in VN."}, "notes": ["The spectrum is that of independent particles, without local fields or spin–orbit coupling. The free electrons' damping isn't calculated, but taken as 0.1 eV. The transitions between bands are smeared by 0.1 eV, and their lifetimes, which would smooth peaks and dips, are left out.", "A reflectance is a flat surface's at normal incidence, and the colour is that of its mirror reflection in daylight. They and ε are means over polarisations. The film is free-standing and has that mean ε, and the sunlight is AM1.5G. The sphere is far smaller than the wavelength, and a value for a range is a mean over photon energy.", "The lowest plasmon is taken as the first energy at which ε₁ rises through zero with an ε₂ under 2, or under 5 if that zero is sharp. The strongest peak of energy loss can lie far higher. Over 8 eV ε₁ often grazes zero, so the plasmon can be many eV wide, and another zero could have counted. Its energy hasn't been tested against measurement."], "values": {"unscreened_plasma_energy_of_free_electrons_eV": 2.22, "polarisation_of_plasmon_and_onset": "none, as they are those of the mean ε", "lowest_plasmon_eV": 17.91, "interband_onset_eV": null, "reflectance_percent": {"450 nm": 45, "550 nm": 51, "633 nm": 52, "650 nm": 52}, "permittivity_at_633_nm": {"ε1": 2.5, "ε2": 19}, "interband_ε2": {"0.5 eV": 63, "0.75 eV": 48, "1 eV": 34, "1.25 eV": 29, "1.5 eV": 25, "2 eV": 19, "3 eV": 13, "5 eV": 9.3}, "colour_CIELAB": {"L*": 77, "a*": -2, "b*": 6, "C*": 6}, "sunlight_absorbed_by_an_opaque_piece_percent": 46, "daylight_through_a_10_nm_film_percent": 25, "width_of_hyperbolic_range_eV": 0.0, "absorption_of_a_small_sphere_in_water_um2_per_um3": {"400 to 700 nm": 15, "700 to 1350 nm": 5.0}, "mean_interband_ε2_from_800_to_2500_nm": 38}, "structure": {"cell": {"a": 4.089, "c": 13.042}, "sites": [["Zr", "4f", "1/3", "2/3", 0.6072], ["Pd", "2b", 0, 0, 0.25], ["As", "2a", 0, 0, 0], ["As", "2c", "1/3", "2/3", 0.25]], "relaxed_in": "r²SCAN", "starting_structure": "a calculated one from the Alexandria database"}, "ground_state": {"method": "r²SCAN", "program": "dft", "energy_above_hull_meV_per_atom": 78, "magnetic_order": "none"}, "notes_on_the_results": {"notes": ["The mean ε₁ first rises through zero at 0.23 eV, but with an ε₂ of 90 that is too damped to count as a plasmon. The lowest zero that is sharp, or has little loss, is the plasmon at 17.91 eV.", "The mean ε₂ of the transitions between bands is already over 1 at 0.3 eV, the lowest energy that is looked at, so no onset is given. A clear window, in which it stays under 1 just above the plasmon, is looked for only where the plasmon lies under 5 eV.", "At 633 nm, by axis, ε is 4.8 + 19i across c and −2.3 + 20i along c. Depending on the polarisation, it reflects 49% across c and 56% along c, a contrast of 6 points by the unrounded values.", "The absorption of a small sphere of it in water has no strong, clear peak between 0.5 and 5 eV, but rises to 48 μm² per μm³ by 5 eV. The sphere's plasmon needs ε₁ near −3.5 and a small ε₂.", "From 0.89 eV to 2.63 eV, ε₁ is negative for one polarisation and positive for another, and that is the widest of several such stretches. But to count as hyperbolic it has to be larger in size than ε₂ in both, and no such range is 0.05 eV wide. Within that stretch it comes nearest at 2.23 eV, where ε is 4.3 + 19i across c and −3.8 + 17i along c."]}, "run_times": {"this_property": ["r²SCAN single point with independent-particle optics (10 atoms, 484 k-points, 159 bands, k·p interpolation between the k-points): 2.0 min on 4 vCPUs (Intel Xeon)."]}}